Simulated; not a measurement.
{"formula": "Sc6SnTe5", "space_group": "C2/m", "property": "relaxed structure and formation energy", "method": {"name": "r²SCAN+rVV10", "program": "dft"}, "notes": ["A learned potential took the relaxation's first steps, and DFT finished it. No distortion of lower symmetry was looked for, except any that an order of spins or orbitals brings, so the crystal may be unstable against one.", "The values with spin–orbit coupling rest on a further run, with no atom moved. All the others leave it out.", "The hull is built from a list of measured and predicted phases of these elements, in the same method. Most of those were relaxed by a learned potential and then loosely by DFT, which in a few left the potential's cell as it was.", "In our tests the cohesive energies of 22 transition metals missed by 0.4 eV per atom on average, and a compound carries its elements' errors in proportion.", "The states at the Fermi level are averaged over about 0.1 eV.", "A label such as Sc1 counts that element's sites, in the structure's order.", "The formation energy is relative to hcp Sc (ferromagnetic in r²SCAN+rVV10, unlike the real metal; the moments lower that metal by about 40 meV per Sc atom), grey Sn and trigonal Te.", "Our list of phases has no other structure of this formula, so none was compared."], "structure": {"cell": {"a": 7.178, "b": 12.454, "c": 7.187, "beta": 109.41}, "sites": [["Sc", "4i", 0.2394, 0, 0.755], ["Sc", "8j", 0.2411, 0.1614, 0.2419], ["Sn", "2a", 0, 0, 0], ["Te", "2d", 0, 0.5, 0.5], ["Te", "4g", 0, 0.3344, 0], ["Te", "4h", 0, 0.1705, 0.5]], "relaxed_in": "r²SCAN+rVV10", "before_relaxation": {"source": "a calculated one from the Alexandria database", "space_group": "C2/m", "cell": {"a": 7.212, "b": 12.492, "c": 7.233, "beta": 109.4}, "sites": [["Sc", "4i", 0.2399, 0, 0.7544], ["Sc", "8j", 0.2417, 0.1621, 0.2422], ["Sn", "2a", 0, 0, 0], ["Te", "2d", 0, 0.5, 0.5], ["Te", "4g", 0, 0.3345, 0], ["Te", "4h", 0, 0.1703, 0.5]]}}, "values": {"formation_energy_eV_per_atom": -1.232, "energy_above_hull_meV_per_atom": 52, "cohesive_energy_eV_per_atom": 4.67, "band_gap_eV": 0.0, "states_at_fermi_level_per_eV_per_atom": 0.58, "unenhanced_sommerfeld_coefficient_mJ_per_K2_per_mol_of_atoms": 1.37, "density_g_per_cm3": 5.63, "volume_Å3_per_atom": 25.25, "magnetic_order": "none", "formation_energy_with_spin_orbit_eV_per_atom": -1.225, "band_gap_with_spin_orbit_eV": 0.0, "states_at_fermi_level_with_spin_orbit_per_eV_per_atom": 0.58, "dimensions_of_bonding": 3, "is_polar": false, "nearest_neighbours_Å": {"Sc–Sn": 2.84, "Sc–Te": 2.93}, "neighbours": {"Sc1": "1 Sn at 2.84 Å and 5 Te (2 at 2.94, 2 at 2.95 and 1 at 3.02 Å)", "Sc2": "1 Sn at 2.84 Å and 5 Te (1 at 2.93, 3 at 2.94 and 1 at 3.00 Å)", "Sn": "6 Sc at 2.84 Å [octahedron]", "Te1": "6 Sc (4 at 2.94 and 2 at 3.02 Å)", "Te2": "6 Sc at 2.94 Å", "Te3": "6 Sc (2 at 2.93, 2 at 2.95 and 2 at 3.00 Å)"}, "shortest_distances_of_other_pairs_Å": {"Sc–Sc": 4.0}, "lowest_mixture_of_other_formulas": [{"formula": "Sc7Te8", "space_group": "P-1", "share_of_atoms": 0.625, "formation_energy_eV_per_atom": -1.423, "structure_is_from": "our own calculations"}, {"formula": "Sc5Sn3", "space_group": "P6_3/mcm", "share_of_atoms": 0.222, "formation_energy_eV_per_atom": -0.783, "structure_is_from": "the Materials Project"}, {"formula": "Sc5Te6", "space_group": "P-3m1", "share_of_atoms": 0.153, "formation_energy_eV_per_atom": -1.443, "structure_is_by_analogy": true}], "energy_above_that_mixture_meV_per_atom": 52}, "notes_on_the_results": {"notes": ["Through its 5 Te, each Sc shares edges with 8 Sc, and corners with 9 Sc (Sc–Te–Sc 86 to 180°). That count leaves out Sn.", "No lower state came from starting with parallel or opposed spins."], "on_the_method": {"known_error": "On compounds with a large volume per atom in our tests, it missed measured formation enthalpies by 0.06 eV per atom and volumes by 1.7% on average. Its competing phases and elements may have used any of our builds. Put on one zero, their energies agreed within 0.13 meV per atom in nine of ten, but about one magnetic run in fifty ended in another state."}}, "run_times": {"relaxation_and_ground_state": ["The learned potential PET-MAD, first guess at the structure, which DFT may not use (12 atoms): 23 s on 4 vCPUs (AMD EPYC).", "r²SCAN+rVV10 single point, 2 runs (12 atoms): 10 s (96 k-points, light settings) and 27 s (32 k-points, spin-polarised) on 4 vCPUs (Intel Xeon).", "r²SCAN+rVV10 single point, 10 runs: from 4 s (12 atoms, 150 k-points, light settings) to 32 s (24 atoms, 75 k-points, spin-polarised, light settings) on 16 vCPUs, summing to 2.5 min.", "r²SCAN+rVV10 relaxation, 2 runs (12 atoms, 4 steps): 14 s (5×5×5 k-mesh) and 20 s (288 k-points) on 16 vCPUs (Intel Xeon).", "r²SCAN+rVV10 single point with band energies (12 atoms, 180 k-points, bands at 241 k-points): 12 s on 16 vCPUs (AMD EPYC).", "r²SCAN+rVV10 single point with density of states (12 atoms, 4×4×4 k-mesh, 8×8×8 k-mesh for the density of states): 6 s on 16 vCPUs (AMD EPYC).", "r²SCAN+rVV10+SOC single point with density of states (12 atoms, 4×4×4 k-mesh, 8×8×8 k-mesh for the density of states): 72 s on 16 vCPUs (Intel Xeon).", "Together these used 76 vCPU-minutes."]}}